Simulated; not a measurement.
{"formula": "La2AlTe", "space_group": "Cmcm", "property": "plasma frequency and Fermi velocity", "method": {"name": "r²SCAN+rVV10", "program": "The DFT code and BoltzTraP2 26.3.1", "known_error": "In our tests on 28 metals, its plasma frequencies missed the measured ones by 13% in the median and were mostly too high, most of all in the magnets Fe and FeSn, at 1.7 and 2.6 times the measured."}, "notes": ["BoltzTraP2 interpolated the bands from 550 irreducible k-points. The sums over the Fermi surface are at 300 K, without spin–orbit coupling. The plasma frequency is Drude's, unscreened. All electrons are taken to have one mean free path λ, which isn't calculated. Correlations that make electrons heavier are left out.", "These are the figures of the magnetic order that is given, and can change much with that order."], "values": {"plasma_frequency_eV": 2.12, "rms_fermi_velocity_1e5_m_per_s": 3.81, "resistivity_times_mean_free_path_1e-16_ohm_m2": 44.0, "lowest_plasma_frequency_eV": 0.68, "highest_plasma_frequency_eV": 2.98, "resistivity_times_mean_free_path_along_best_axis_1e-16_ohm_m2": 22.9, "resistivity_times_mean_free_path_along_worst_axis_1e-16_ohm_m2": 317}, "structure": {"cell": {"a": 4.675, "b": 24.743, "c": 4.431}, "sites": [["La", "4c", 0, 0.063, 0.25], ["La", "4c", 0, 0.3257, 0.25], ["Al", "4c", 0, 0.4663, 0.25], ["Te", "4c", 0, 0.1934, 0.25]], "relaxed_in": "r²SCAN+rVV10", "starting_structure": "a calculated one from the Alexandria database"}, "ground_state": {"method": "r²SCAN+rVV10", "program": "dft", "energy_above_hull_meV_per_atom": 33, "magnetic_order": "antiferromagnetic"}, "notes_on_the_results": {"notes": ["The plasma frequency is 2.98 eV along c, 2.03 along a and 0.68 along b, with a root mean square of 2.12. On their own k-mesh, these sums have 0.38 states per eV and atom at the Fermi level.", "The resistivity times λ is 22.9 × 10⁻¹⁶ Ω m² along c, 46.8 along a and 317 along b, with a harmonic mean of 44.0.", "The remaining notes are on the crystal's structure and ground state.", "Each spin is spread over several atoms or lies between them. The spin density's absolute value adds up to 0.71 μB per formula unit, and the moments within atomic spheres, without their signs, to 0.24. The state that counts as parallel spins has a net moment of 0.22 μB per formula unit, though part of that state's own spin density is opposed, so that its absolute value adds up to 0.35. DFT often gives a metal weak moments that the real one lacks, so this one's may not be real."]}, "run_times": {"this_property": ["r²SCAN+rVV10 single point with band energies (16 atoms, 168 k-points, bands at 45 k-points, spin-polarised): 6.0 min on 4 vCPUs (Intel Xeon).", "r²SCAN+rVV10 single point with band energies, 6 runs (16 atoms, 168 k-points, spin-polarised): from 1.8 min (bands at 90 k-points) to 4.6 min (bands at 320 k-points) on 16 vCPUs (Intel Xeon), summing to 18 min.", "BoltzTraP2, band interpolation and Boltzmann transport, 4 runs (16 atoms, 22 bands): from 4 s (90 irreducible k-points) to 9 s (216 irreducible k-points) on 4 vCPUs (AMD EPYC), summing to 23 s.", "Together these used 5.2 vCPU-hours."]}}